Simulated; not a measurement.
{"formula": "BaLaAgS3", "space_group": "Cmcm", "property": "lattice thermal conductivity", "of": {"temperature_K": 300}, "method": {"name": "harmonic phonons by finite displacements in r²SCAN+rVV10", "program": "Our DFT code for the forces and phonopy 4.13 for the interpolation, with our own scripts for the force constants and sums", "known_error": "In our tests of r²SCAN, 11 of 136 crystals with a measured structure had an imaginary mode, and in 7 crystals whose lowest mode was at 20i to 73i cm⁻¹, VASP's lay within 9 cm⁻¹ of it."}, "notes": ["Wavevectors q are in the reciprocal axes of the conventional cell. After ≡ comes the shortest equivalent one.", "The remaining notes are on the crystal's structure and ground state.", "r²SCAN+rVV10 puts Cu's and Ag's filled d levels too high, so such a compound's gap is typically 0.6 to 1.1 eV too narrow, and can close."], "values": {"conductivity_W_per_m_K": null}, "structure": {"cell": {"a": 4.239, "b": 13.673, "c": 10.716}, "sites": [["Ag", "4c", 0, 0.4719, 0.25], ["Ba", "4c", 0, 0.7474, 0.25], ["La", "4a", 0, 0, 0], ["S", "4c", 0, 0.0796, 0.25], ["S", "8f", 0, 0.3615, 0.0614]], "relaxed_in": "r²SCAN+rVV10", "starting_structure": "a calculated one from the Open Quantum Materials Database"}, "ground_state": {"method": "r²SCAN+rVV10", "program": "our DFT code", "energy_above_hull_meV_per_atom": 0, "magnetic_order": "none"}, "notes_on_the_results": {"notes": ["No conductivity was calculated, since the Boltzmann equation needs every phonon to be real.", "There are imaginary modes at 1 of the 6 wavevectors that were calculated. The lowest calculated mode is 16i cm⁻¹ at the zone-boundary point q = (1, 0, 0) ≡ (0, 1, 0). It has 48% of its kinetic energy on Ba, 26% on La, 16% on S and 10% on Ag, and moves the atoms mostly along c. Ba moves furthest. So the crystal would probably distort at 0 K, unless zero-point motion prevents it. Heat can make such a structure stable, which harmonic phonons can't show."]}, "run_times": {"this_property": ["Our DFT code, r²SCAN+rVV10 single point (12 atoms, 96 k-points): 18 s on 4 vCPUs (AMD EPYC).", "Our DFT code, r²SCAN+rVV10 single point, 56 runs: from 12 s (12 atoms, 96 k-points) to 44 s (24 atoms, 48 k-points) on 16 vCPUs (AMD EPYC), summing to 24 min.", "Our DFT code, r²SCAN DFPT permittivity and Born charges with their ground state (12 atoms, 81 k-points, further k-points of its own for the field's response): 28 s on 16 vCPUs (AMD EPYC).", "phonopy, phonon spectrum and thermal properties from given force constants (12 atoms): 3 s on 4 vCPUs (AMD EPYC).", "phonopy, phonon density of states from given force constants (12 atoms): 3 s on 4 vCPUs (AMD EPYC).", "Together these used 6.6 vCPU-hours."]}}